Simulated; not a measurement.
{"formula": "Ba7Ti2Nb4O21", "space_group": "R-3m", "property": "lattice thermal conductivity", "of": {"temperature_K": 300}, "method": {"name": "the phonons' Boltzmann equation with three-phonon, four-phonon and isotope scattering, and wave-like tunnelling between branches, on forces from r²SCAN", "program": "The DFT code, phono3py 4.13 and FourPhonon 1.3, with our own scripts for the force constants", "known_error": "In our test of r²SCAN near 300 K on 44 crystals that are bonded in three dimensions, it lay typically 13% above single crystals' measured values and 50% above polycrystals', and one in ten was off by a factor of 2."}, "notes": ["The crystal is taken as perfectly ordered, and any mixing of its elements on one kind of site, as in a solid solution, would usually lower the conductivity, and greatly if their masses differ widely.", "The conductivity is a mean over directions, for the perfect lattice as it is at 0 K, whether or not that survives to this temperature.", "The force constants were fitted to the forces in 44 randomly displaced supercells, with Born charges found by perturbation theory with r²SCAN.", "The strongest bonds set the cubic forces' share, which says little of a loosely held atom.", "The carriers' medians are weighted by the heat that each mode carries, and that of the free path needn't be the product of the other two. These medians follow whichever modes still carry the heat, so more scattering can raise them.", "Branches are counted from the lowest at each wavevector.", "The phonons' mesh has 147 wavevectors, and a listed mode's share of the heat is that of all its equivalent wavevectors together. The modes nearest Γ also stand for the longer waves that the mesh misses, so their shares, and those of the lowest frequencies, depend on the mesh.", "Tunnelling between branches is in the conductivity, and is left out of the shares of the heat and of the medians.", "An element's sites are numbered in the order in which the structure lists them.", "Wavevectors q are in the reciprocal axes of the conventional cell.", "The remaining notes are on the crystal's structure and ground state.", "In a wide-gap oxide of Ti, V, Nb, Ta, Mo or W, the gap in r²SCAN is typically 0 to 15% below the measured edge of absorption, by our tests."], "structure": {"cell": {"a": 5.775, "c": 49.599}, "sites": [["Ba", "3a", 0, 0, 0], ["Ba", "6c", 0, 0, 0.1497], ["Ba", "6c", 0, 0, 0.236], ["Ba", "6c", 0, 0, 0.3817], ["Ti", "6c", 0, 0, 0.0749], ["Nb", "6c", 0, 0, 0.3079], ["Nb", "6c", 0, 0, 0.4559], ["O", "9e", 0.5, 0, 0], ["O", "18h", 0.1626, 0.8374, 0.0927], ["O", "18h", 0.1636, 0.8364, 0.4729], ["O", "18h", 0.1642, 0.8358, 0.7128]], "relaxed_in": "r²SCAN", "starting_structure": "a calculated one from the Materials Project"}, "values": {"conductivity_W_per_m_K": 3.2, "conductivity_by_axis_W_per_m_K": {"a": 3.4, "b": 3.4, "c": 2.9}, "isotopically_pure_conductivity_W_per_m_K": 3.2, "conductivity_in_100_nm_grains_W_per_m_K": 2.5, "conductivity_by_axis_within_one_100_nm_grain_W_per_m_K": {"a": 2.8, "b": 2.8, "c": 1.8}, "frequency_below_which_heat_is_carried_in_100_nm_grains_cm-1": {"50%": 65, "90%": 271}, "percent_of_heat_by_the_lowest_three_branches_in_100_nm_grains": 38, "lattice_thermal_diffusivity_mm2_per_s": 1.3, "isochoric_heat_capacity_MJ_per_m3_K": 2.38, "heat_carriers": {"median_free_path_nm": 28, "median_speed_km_per_s": 2.7, "median_lifetime_ps": 8.0, "percent_of_heat_capacity_that_carries_half_the_heat": 0.54}, "frequency_below_which_heat_is_carried_cm-1": {"50%": 55, "90%": 205}, "percent_of_heat_by_frequency_cm-1": {"0 to 50": 45, "50 to 100": 33, "100 to 150": 6, "150 to 200": 6, "200 to 250": 2, "250 to 300": 1, "300 to 350": 3, "over 350": 4}, "percent_of_heat_by_branch": {"1": 14, "2": 21, "3": 9, "4": 8, "5": 15, "6": 5, "7 to 102": 29}, "modes_that_carry_the_most_heat": [{"branch": 5, "at": "q = (0, 0, 1)", "equivalent_wavevectors": 2, "frequency_cm-1": 38, "speed_km_per_s": 5.2, "lifetime_ps": 48, "percent_of_heat": 8.6}, {"branch": 2, "at": "q = (1/7, 0, 0)", "equivalent_wavevectors": 6, "frequency_cm-1": 32, "speed_km_per_s": 3.3, "lifetime_ps": 19, "percent_of_heat": 5.8}, {"branch": 1, "at": "q = (1/7, 0, 0)", "equivalent_wavevectors": 6, "frequency_cm-1": 26, "speed_km_per_s": 3.4, "lifetime_ps": 18, "percent_of_heat": 5.6}, {"branch": 2, "at": "q = (0, 1/7, 1)", "equivalent_wavevectors": 6, "frequency_cm-1": 40, "speed_km_per_s": 3.1, "lifetime_ps": 23, "percent_of_heat": 4.9}, {"branch": 2, "at": "q = (1/7, 0, 1)", "equivalent_wavevectors": 6, "frequency_cm-1": 34, "speed_km_per_s": 3.2, "lifetime_ps": 22, "percent_of_heat": 4.8}, {"branch": 3, "at": "q = (0, 1/7, 1)", "equivalent_wavevectors": 6, "frequency_cm-1": 44, "speed_km_per_s": 3.4, "lifetime_ps": 17, "percent_of_heat": 4.3}, {"branch": 5, "at": "q = (0, 1/7, 1)", "equivalent_wavevectors": 6, "frequency_cm-1": 58, "speed_km_per_s": 4.0, "lifetime_ps": 10.0, "percent_of_heat": 3.5}, {"branch": 4, "at": "q = (1/7, 0, 0)", "equivalent_wavevectors": 6, "frequency_cm-1": 55, "speed_km_per_s": 3.9, "lifetime_ps": 8.2, "percent_of_heat": 3.4}], "heat_capacity_weighted_anharmonic_linewidth_percent_of_frequency": 2.3, "cubic_forces_at_classical_thermal_displacements_percent_of_harmonic": 15, "four_phonon_percent_of_heat_carrying_phonons_scattering": 7, "tunnelling_percent_of_conductivity": 19}, "ground_state": {"method": "r²SCAN", "program": "dft", "energy_above_hull_meV_per_atom": 1, "magnetic_order": "none"}, "notes_on_the_results": {"notes": ["The conductivity would be 7% higher without four-phonon scattering, and 1% lower in the relaxation-time approximation.", "Our own correction for the longest sound waves, which phono3py's mesh samples poorly, gives 15% of the conductivity.", "The grains' walls are taken to scatter every phonon. The conductivity in grains includes 0.59 W/(m K) of tunnelling, which was calculated again with the walls' scattering added to the modes' widths. The values by axis within one grain include tunnelling.", "Tunnelling isn't calculated again for the mean values without four-phonon scattering and with one isotope of each element, but is held at 0.60 W/(m K).", "By the fitted force constants, the lowest optical mode at Γ is 51 cm⁻¹, moving the atoms mostly perpendicular to c, with 66% of its kinetic energy on Ba (37% on Ba2 and 14% on Ba1), 20% on Nb (11% on Nb1) and 14% on O; and the lowest mode of the waves that double the cell, at q = (0, 0, 3/2), is 26 cm⁻¹, moving the atoms mostly perpendicular to c, with 51% of its kinetic energy on Ba (25% on Ba4 and 15% on Ba1), 23% on O and 21% on Nb (18% on Nb1). Under 40 cm⁻¹ the fit can be off by tens of cm⁻¹, and can hide a weak instability. A mode can be low because its atoms are heavy, so these shares needn't show which atom is held most loosely.", "A separate calculation of its harmonic spectrum, by frozen waves, found no imaginary mode at its own wavevectors."]}, "run_times": {"this_property": ["Drawing of randomly displaced supercells: 3 s on 4 vCPUs (AMD EPYC).", "r²SCAN single point, 48 runs: from 12 s (102 atoms, 3 k-points) to 41 s (170 atoms, 4 k-points) on 16 vCPUs (AMD EPYC), summing to 20 min.", "r²SCAN DFPT permittivity and Born charges with their ground state (34 atoms, 25 k-points, further k-points of its own for the field's response): 42 s on 16 vCPUs (AMD EPYC).", "phono3py and FourPhonon, phonon Boltzmann transport with three-phonon scattering and randomly sampled four-phonon processes, after a fit of force constants to given forces (34 atoms, 147 three-phonon q-points): 7.4 min on 16 vCPUs (Intel Xeon).", "Together these used 7.6 vCPU-hours."]}}